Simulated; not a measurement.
{"formula": "ScInS2", "space_group": "P6_3/mmc", "property": "quasiparticle band gap", "method": {"name": "G₀W₀ from r²SCAN, without phonons or spin–orbit coupling, but for the values that name the coupling", "program": "dft", "known_error": "In our tests on 16 semiconductors with heavy atoms, none an oxide, G₀W₀ from r²SCAN missed the measured band gap by 0.2 eV on average without spin–orbit coupling, and by 0.13 with it."}, "notes": ["For the gap with spin–orbit coupling, each band edge is moved as the coupling moves it in r²SCAN.", "The DFT code gives the quasiparticle levels, and our own scripts extrapolate them in plane waves and k-points and interpolate them onto a denser mesh of k-points."], "values": {"band_gap_eV": 1.24, "gap_type": "indirect", "valence_top_at": "Γ", "conduction_bottom_at": "K", "least_direct_gap_eV": 2.5, "least_direct_gap_at": "M", "numerical_error_eV": 0.06, "quasiparticle_weight_at_valence_top": 0.76, "quasiparticle_weight_at_conduction_bottom": 0.78, "gap_between_the_same_states_in_r²SCAN_eV": 0.67, "gap_between_the_same_states_with_bare_exchange_eV": 5.4, "band_gap_with_spin_orbit_eV": 1.21, "least_direct_gap_with_spin_orbit_eV": 2.48}, "structure": {"cell": {"a": 3.738, "c": 14.89}, "sites": [["Sc", "2a", 0, 0, 0], ["In", "2c", "1/3", "2/3", 0.25], ["S", "4f", "1/3", "2/3", 0.5967]], "relaxed_in": "r²SCAN", "starting_structure": "a calculated one, made by putting other elements into a structure from the Materials Project or the Crystallography Open Database and relaxing it with the learned potential PET-OMat"}, "ground_state": {"method": "r²SCAN", "program": "dft", "energy_above_hull_meV_per_atom": 42, "band_gap_eV": 0.67, "magnetic_order": "none"}, "notes_on_the_results": {"notes": ["On 96 k-points, with the screening and the empty bands cut off at 100 eV, G₀W₀'s gap is an unconverged 0.96 eV. Extrapolating the mesh, from 50 and 96 points, changes that by +0.02 eV. Extrapolating the basis, by runs with harder PAW files and cutoffs of up to 260 eV on a coarser mesh, and by a remainder that is fitted to higher cutoffs in small cells, changes it by +0.26 eV. The numerical error is about ±0.06 eV, mostly from the basis."]}, "run_times": {"this_property": ["G₀W₀@r²SCAN quasiparticle energies with their ground state, 4 runs (8 atoms): from 10 s (9 k-points, 445 bands, 100 eV screening cutoff) to 27 s (50 k-points, 445 bands, 100 eV screening cutoff) on 4 vCPUs (AMD EPYC), summing to 76 s.", "G₀W₀@r²SCAN quasiparticle energies with their ground state, 2 runs (8 atoms): 20 s (96 k-points, 445 bands, 100 eV screening cutoff) and 24 s (9 k-points, 1,759 bands, 260 eV screening cutoff) on 16 vCPUs (AMD EPYC).", "r²SCAN single point with band energies (8 atoms, 243 k-points, bands at 23 k-points): 8 s on 4 vCPUs (AMD EPYC).", "r²SCAN+SOC single point with band energies (8 atoms, 98 k-points, with a search for the band edges over many further k-points): 7 s on 16 vCPUs (AMD EPYC).", "Together these used 19 vCPU-minutes."]}}